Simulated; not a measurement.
{"formula": "La2ReO5", "space_group": "I4/m", "property": "spin–orbit splittings at the band edges", "method": {"name": "r²SCAN with spin–orbit coupling", "program": "dft", "known_error": "In our tests on 11 semiconductors with no atom heavier than tellurium, r²SCAN's split-off energies were typically 5% under the measured ones (in Carrier and Wei, arXiv:cond-mat/0403409), while its gaps are usually too narrow, and its spin splittings have had only one test against measurement (Sakano et al., arXiv:1205.3005)."}, "notes": ["The bands, and so the gap, were made self-consistent with spin–orbit coupling, with no atom moved.", "The crystal has an inversion, which with time reversal keeps every level twofold, so no band's spins are split.", "Coordinates of k are in the reciprocal axes of the conventional cell.", "The remaining notes are on the crystal's structure and ground state.", "The gap in r²SCAN is typically 20 to 30% too narrow, by our tests.", "With spin–orbit coupling a gap in r²SCAN is usually too narrow, so it needn't be nearer the real one than the gap without."], "structure": {"cell": {"a": 8.943, "c": 6.032}, "sites": [["La", "8h", 0.106, 0.3181, 0], ["Re", "4e", 0, 0, 0.314], ["O", "4d", 0, 0.5, 0.25], ["O", "16i", 0.0947, 0.8134, 0.242]], "relaxed_in": "r²SCAN", "starting_structure": "a calculated one from the Materials Project"}, "values": {"r²SCAN_gap_without_the_coupling_eV": 1.3, "r²SCAN_gap_with_the_coupling_eV": 1.16, "valence_top_at": "near k = (0, 0, 0.43)", "conduction_bottom_at": "zone-boundary point k = (0.5, 0.5, 0.5)", "valence_spin_splitting_meV": 0, "valence_spin_splitting_coefficient_α_eV_Å": 0, "conduction_spin_splitting_meV": 0, "conduction_spin_splitting_coefficient_α_eV_Å": 0}, "ground_state": {"method": "r²SCAN", "program": "dft", "energy_above_hull_meV_per_atom": 0, "magnetic_order": "none"}, "notes_on_the_results": {"notes": ["Without the coupling, neither edge is a threefold level that lies clear of the other bands, so no split-off energy is given."]}, "run_times": {"this_property": ["r²SCAN+SOC single point with band energies (16 atoms, 45 k-points, with a search for the band edges over many further k-points): 17 s on 16 vCPUs (AMD EPYC)."]}}